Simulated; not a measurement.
{"formula": "Ce3PbSn6", "space_group": "Cmmm", "property": "Bader charges", "method": {"name": "r²SCAN, with Bader's analysis of the density", "program": "our DFT code", "known_error": "In our tests on over 100 crystals, our DFT code's and VASP's mean charges of an element differed by 0.01 e in the median, and by about 0.3 e at most, in perchlorates, where our DFT code's match a calculation with all the electrons."}, "notes": ["Sites are numbered by element in the order of the structure's list, and are given only where an element's atoms differ by 0.05 e or more.", "A Bader charge is not an oxidation state: in a salt it's usually smaller, and in an alloy it also counts how the atoms share the space.", "Our own script averages the atoms' charges, and gives any maximum of the density on a bond between two like atoms of a non-metal or metalloid to those atoms.", "Electrons between the atoms, as in an electride, count as an atom's unless the density has a maximum there.", "The values leave out spin–orbit coupling.", "The remaining notes are on the crystal's structure and ground state.", "r²SCAN leaves the 4f electron of trivalent Ce at the Fermi level, which can make an insulator a metal. A partly filled 4f shell has several states in r²SCAN, and a calculation can end in one that is up to 0.1 eV per atom above the lowest.", "r²SCAN can give a metal moments that are too large, or that the real one lacks, and can choose the wrong order."], "caution": "The crystal's structure or ground state is in some doubt; see the notes after the results.", "structure": {"cell": {"a": 4.574, "b": 26.148, "c": 4.666}, "sites": [["Ce", "2a", 0, 0, 0], ["Ce", "4i", 0, 0.184, 0], ["Pb", "2c", 0.5, 0, 0.5], ["Sn", "4i", 0, 0.4055, 0], ["Sn", "4j", 0, 0.0955, 0.5], ["Sn", "4j", 0, 0.2877, 0.5]], "relaxed_in": "r²SCAN", "starting_structure": "a calculated one from the Open Quantum Materials Database"}, "values": {"mean_charges_e": {"Ce": 1.32, "Pb": -0.37, "Sn": -0.6}, "charges_of_unlike_sites_e": {"Sn1": -0.5, "Sn2": -0.49, "Sn3": -0.81}, "mean_basin_volumes_Å3": {"Ce": 22.8, "Pb": 27.9, "Sn": 30.5}}, "ground_state": {"method": "r²SCAN", "program": "our DFT code", "energy_above_hull_meV_per_atom": 5, "magnetic_order": "antiferromagnetic", "kind_of_order_is_decided_in_this_method": false}, "notes_on_the_results": {"notes": ["The remaining notes are on the crystal's structure and ground state.", "The magnetic order is undecided, since the lowest states are too close to rank with confidence."]}, "run_times": {"this_property": ["Our DFT code, r²SCAN single point with Bader charges (20 atoms, 240 k-points, spin-polarised): 4.7 min on 16 vCPUs (Intel Xeon)."]}}